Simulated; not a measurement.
{"formula": "La4Co3CrO12", "space_group": "P-1", "property": "band gap and magnetic moments under pressure", "method": {"name": "r²SCAN+U (U = 2.3 eV on Co and 1 eV on Cr), from cells of slightly less and more volume with the shape and atoms relaxed, at 0 K", "program": "dft", "known_error": "In our tests of r²SCAN on nine mostly stiff crystals without moments, the gap's dE/d ln V was on average 1.0 eV from the measured one and its dE/dP 7 meV per GPa, though a soft crystal's error per GPa can be many times that, and those tests say nothing of a magnet's slopes."}, "notes": ["The remaining notes are on the crystal's structure and ground state.", "In our tests on oxides, the gap in r²SCAN with a U missed measured ones by 0.5 eV on average, and was about as often too wide as too narrow.", "r²SCAN+U can choose the wrong magnetic order, or give one to a crystal that really has none."], "values": {"gap_slope_with_pressure_meV_per_GPa": -9.7, "gap_slope_with_log_volume_eV": 1.73, "least_direct_gap_slope_with_log_volume_eV": null, "log_moment_slope_with_log_volume": 1.31, "hydrostatic_bulk_modulus_GPa": 179}, "structure": {"cell": {"a": 5.409, "b": 5.462, "c": 7.669, "alpha": 89.95, "beta": 89.92, "gamma": 89.97}, "sites": [["La", "2i", -0.0155, 0.4957, 0.2477], ["La", "2i", 0.5169, -0.0026, 0.7518], ["Co", "1a", 0, 0, 0], ["Co", "1b", 0, 0, 0.5], ["Co", "1e", 0.5, 0.5, 0], ["Cr", "1h", 0.5, 0.5, 0.5], ["O", "2i", 0.0061, 0.9372, 0.2488], ["O", "2i", 0.2226, 0.271, 0.4677], ["O", "2i", 0.2671, 0.7674, 0.9659], ["O", "2i", 0.272, 0.7778, 0.5328], ["O", "2i", 0.2326, 0.267, 0.033], ["O", "2i", 0.5033, 0.5603, 0.2463]], "relaxed_in": "r²SCAN+U (U = 2.3 eV on Co and 1 eV on Cr)", "starting_structure": "a guess, made by putting other elements into another crystal's structure, and relaxing or resizing it with learned potentials"}, "ground_state": {"method": "r²SCAN+U", "program": "dft", "energy_above_hull_meV_per_atom": 0, "band_gap_eV": 1.08, "magnetic_order": "ferromagnetic"}, "notes_on_the_results": {"notes": ["With 2% less and more volume (steps of 0.02 in ln V), and the shape and atoms relaxed, in the same magnetic order, the pressure changes by +3.74 and −3.41 GPa, which is a bulk modulus of 179 GPa. Each 1% of volume changes a by 0.37%, b by 0.25% and c by 0.38%, and the angles too.", "The r²SCAN+U gap changes by −37 meV when squeezed and by +32 meV when stretched, so dE/d ln V is 1.73 eV and dE/dP is −9.7 meV per GPa.", "The least direct gap is given no slope, since the cell folds the bands of a smaller one.", "The integral of the spin density's size, which is 0.30 μB per atom, changes by −2.69% when squeezed and by +2.55% when stretched, so d ln m/d ln V is 1.31. The net moment doesn't change."]}, "run_times": {"this_property": ["r²SCAN+U relaxation in a fixed cell, 11 runs (20 atoms, 180 k-points, spin-polarised): from 79 s (2 steps) to 3.1 min (5 steps) on 16 vCPUs (AMD EPYC), summing to 21 min.", "r²SCAN+U single point with band energies, 3 runs (20 atoms, 180 k-points, spin-polarised): from 44 s (bands at 101 k-points) to 65 s (bands at 95 k-points) on 16 vCPUs (AMD EPYC), summing to 2.7 min.", "Together these used 6.3 vCPU-hours."]}}